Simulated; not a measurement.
{"formula": "Rb2NaMn3F12", "space_group": "P-1", "property": "magnetic ground state among collinear orders", "method": {"name": "r²SCAN+U (U = 1.7 eV on Mn)", "program": "dft", "known_error": "On oxides and halides with a U in our tests, it told rightly whether a magnet has a net moment or is an antiferromagnet in 158 of 184, missed measured ordered moments by 0.3 μB on average, and gave an order to 10 of 11 that really have none. Its competing phases and elements may have used one too. Put on one zero, their energies agreed within 0.13 meV per atom in nine of ten, but about one magnetic run in fifty ended in another state."}, "notes": ["The moments are spins alone, and a site's is that within a sphere whose radius is about 0.4 of its atom's shortest bond.", "A label such as Mn1 counts that element's sites, in the structure's order.", "In our tests on five chlorides and bromides, the gap in r²SCAN with a U was up to 1.5 eV too narrow. We have tested no fluoride, whose gap may be several eV too narrow."], "caution": "Some of these results are doubtful; see the notes after them.", "values": {"magnetic_order": "ferromagnetic", "kind_of_order_is_decided_in_this_method": false, "net_moment_μB_per_formula_unit": 12.0, "magnetisation_T": 0.52, "site_moments_μB": {"Mn1": 3.3, "Mn2": 3.27, "Mn3": 3.28, "Mn4": 3.28, "Mn5": 3.27, "F1": 0.04, "F5": 0.05, "F6": 0.04, "F9": 0.04, "F10": 0.04, "F11": 0.04}, "list_of_orders": [{"order": "parallel spins", "energy_meV_per_magnetic_atom": 0}, {"order": "spins opposed in none of the Mn1–Mn5 pairs at 3.72 Å, none of the Mn2–Mn5 pairs at 3.73 Å, none of the Mn4–Mn5 pairs at 3.74 Å and all of the Mn2–Mn5 pairs at 5.51 Å", "energy_meV_per_magnetic_atom": 0.2}, {"order": "spins opposed in all of the Mn1–Mn5 pairs at 3.72 Å, all of the Mn2–Mn5 pairs at 3.73 Å, none of the Mn4–Mn5 pairs at 3.74 Å and none of the Mn2–Mn5 pairs at 5.51 Å", "energy_meV_per_magnetic_atom": 2.1}, {"order": "spins opposed in none of the Mn1–Mn5 pairs at 3.72 Å, all of the Mn2–Mn5 pairs at 3.73 Å, none of the Mn4–Mn5 pairs at 3.74 Å and none of the Mn2–Mn5 pairs at 5.51 Å", "energy_meV_per_magnetic_atom": 8.3}]}, "structure": {"cell": {"a": 7.113, "b": 7.503, "c": 10.136, "alpha": 90.03, "beta": 94.07, "gamma": 90.89}, "sites": [["Rb", "2i", 0.0155, 0.2529, 0.3931], ["Rb", "2i", 0.4721, 0.2699, 0.1389], ["Na", "2i", 0.2108, 0.7697, 0.2544], ["Mn", "1a", 0, 0, 0], ["Mn", "1c", 0, 0.5, 0], ["Mn", "1f", 0.5, 0, 0.5], ["Mn", "1h", 0.5, 0.5, 0.5], ["Mn", "2i", 0.3119, 0.2535, 0.7844], ["F", "2i", 0.0875, 0.7684, 0.0176], ["F", "2i", 0.0887, 0.2201, 0.6871], ["F", "2i", 0.1163, 0.4659, 0.1648], ["F", "2i", 0.1294, 0.0531, 0.1594], ["F", "2i", 0.2253, 0.4459, 0.9227], ["F", "2i", 0.2536, 0.0691, 0.902], ["F", "2i", 0.2494, 0.9504, 0.4608], ["F", "2i", 0.2713, 0.5723, 0.4274], ["F", "2i", 0.3663, 0.4491, 0.6758], ["F", "2i", 0.4554, 0.0595, 0.6748], ["F", "2i", 0.4434, 0.2675, 0.4338], ["F", "2i", 0.4569, 0.7134, 0.1282]], "relaxed_in": "r²SCAN+U (U = 1.7 eV on Mn)", "starting_structure": "a calculated one from the Materials Project"}, "ground_state": {"method": "r²SCAN+U", "program": "dft", "energy_above_hull_meV_per_atom": 0}, "notes_on_the_results": {"notes": ["By their coarse meshes of k-points, the list's energies can be several meV off.", "The magnetic order is undecided, since the lowest states are too close to rank with confidence. One of them has opposed spins and no net moment, and the values are for another. The pairs that F bridges at over 140° are Mn–F–Mn at 3.75 Å (142°) and 3.79 Å (141°).", "This is the lowest state found from 41 collinear starts. The list's distances and energies, per Mn, are from rougher runs with fewer k-points, on the structure relaxed from parallel spins. With the full k-points, and relaxed only where that promised a gain, the best other state lies 0.2 meV per Mn higher. In the rougher runs, an opposed order at +2.9 meV per Mn has a gap in r²SCAN+U that is 0.13 eV wider than parallel spins'. The list leaves out further states, from +2.2 up.", "The electrons with a U may settle in several states, and this is the lowest that a search found in this cell."]}}